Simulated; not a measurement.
{"formula": "Pd8GaSn2", "space_group": "Immm", "property": "Mössbauer parameters", "of": {"nucleus": "119Sn"}, "method": {"name": "r²SCAN", "program": "dft", "known_error": "In our tests its isomer shifts missed 27 measured ones by 0.12 mm/s on average, and its splittings were typically a quarter off, and too large for tin(II)."}, "notes": ["The parameters are for atoms at rest. Velocities are for the γ ray of 23.87 keV. The splitting has the sign of eQVzz, for the excited level's tabulated quadrupole moment Q of −132 mb (Stone, IAEA, INDC(NDS)-0833, 2021).", "The isomer shift is against CaSnO₃ or SnO₂, from the density at the nucleus by a straight line that is fitted to the measured shifts of 27 sites. How well it ranks similar crystals hasn't been tested.", "Spin–orbit coupling is left out, which can move the gradients at and beside Sn. In our tests it moved some heavy elements' by next to nothing, and Bi's in Bi₂Se₃ by over half."], "structure": {"cell": {"a": 4.126, "b": 7.349, "c": 11.8}, "sites": [["Pd", "4g", 0, 0.2964, 0], ["Pd", "4i", 0, 0, 0.1416], ["Pd", "8l", 0, 0.2355, 0.3415], ["Ga", "2b", 0, 0.5, 0.5], ["Sn", "4j", 0.5, 0, 0.3153]], "relaxed_in": "r²SCAN", "starting_structure": "a calculated one from the Alexandria database"}, "values": {"sites": {"Sn": {"isomer_shift_mm_per_s": 1.55, "quadrupole_splitting_mm_per_s": 0.33, "Vzz_1e21_V_per_m2": -3.99, "asymmetry": 0.2, "Vzz_axis": "along b"}}}, "ground_state": {"method": "r²SCAN", "program": "dft", "energy_above_hull_meV_per_atom": 60, "magnetic_order": "none"}, "notes_on_the_results": {"notes": ["At Sn, a coarser mesh of k-points changes the quadrupole splitting by 0.02 mm/s.", "By Löwdin's projections, Sn's valence shell holds 1.34 s and 2.64 p electrons, of which the p orbital along the axis of Vzz holds 0.92 electrons, and the two across it 0.86 each on average. These counts move charge from anions to cations, so they compare only between sites with like neighbours, and to about 0.03 electron. In our tests an imbalance of under 0.2 electron followed the gradient poorly. In a few test crystals an s electron was worth about +3.6 mm/s of shift, and a p electron −0.4."]}, "run_times": {"this_property": ["r²SCAN single point with electric field gradients (11 atoms, 1,080 k-points): 25 s on 16 vCPUs (Intel Xeon).", "r²SCAN single point with electric field gradients (11 atoms, 540 k-points): 39 s on 4 vCPUs (Intel Xeon).", "r²SCAN single point (11 atoms, 540 k-points): 67 s on 4 vCPUs (Intel Xeon).", "Together these used 14 vCPU-minutes."]}}